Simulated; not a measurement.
{"formula": "CaLa2HfO6", "space_group": "R3", "property": "electronic permittivity and Born charges", "method": {"name": "HSE06 perturbation theory, with the ions held, on the structure from r²SCAN", "program": "dft", "known_error": "In our tests of HSE06 on 19 crystals without moments, the electronic permittivity was typically 2% from the measured one, and at worst 35% too low."}, "notes": ["The indices and the reflectance, at normal incidence, hold well below the gap and above the vibrations, and the polarisability is by Clausius and Mossotti's relation. A single permittivity is a mean over directions, and the single index and the reflectance follow from the mean electronic permittivity. The principal indices are listed lowest first, and the birefringence is their spread.", "Tensors have x along a and y in the plane of a and b, and a Born tensor is that of the atom at its site's listed position, with a row for each direction of the field. An element's sites are numbered in the structure's order.", "The structure's stability wasn't tested in HSE06.", "The values leave out spin–orbit coupling.", "The remaining notes are on the crystal's structure and ground state.", "The gap in r²SCAN is typically 20 to 30% too narrow, by our tests."], "values": {"electronic_permittivity": 3.91, "refractive_index": 1.98, "principal_refractive_indices": [1.938, 1.996, 1.996], "birefringence": 0.058, "reflectance_below_the_gap": 0.108, "electronic_polarisability_Å3_per_formula_unit": 17.4, "electronic_permittivity_tensor": [[3.99, 0, 0], [0, 3.99, 0], [0, 0, 3.76]], "born_charges_e": [{"site": "Ca", "mean": 2.49, "tensor": [[2.56, 0.04, 0], [-0.04, 2.56, 0], [0, 0, 2.36]]}, {"site": "La1", "mean": 4.04, "tensor": [[4.43, -0.24, 0], [0.24, 4.43, 0], [0, 0, 3.27]]}, {"site": "La2", "mean": 4.12, "tensor": [[4.17, -0.02, 0], [0.02, 4.17, 0], [0, 0, 4.02]]}, {"site": "Hf", "mean": 4.73, "tensor": [[4.88, 0.35, 0], [-0.35, 4.88, 0], [0, 0, 4.45]]}, {"site": "O1", "mean": -2.58, "tensor": [[-2.16, 0.12, -0.36], [0.19, -3.12, 0.01], [-0.35, -0.03, -2.46]]}, {"site": "O2", "mean": -2.55, "tensor": [[-2.55, -0.28, -0.52], [-0.26, -2.87, -0.39], [-0.65, -0.47, -2.24]]}]}, "structure": {"cell": {"a": 5.916, "c": 14.684}, "sites": [["Ca", "3a", 0, 0, 0], ["La", "3a", 0, 0, 0.2313], ["La", "3a", 0, 0, 0.73], ["Hf", "3a", 0, 0, 0.5034], ["O", "9b", 0.0325, 0.7429, 0.597], ["O", "9b", 0.0631, 0.3349, 0.1027]], "relaxed_in": "r²SCAN", "starting_structure": "a calculated one from the Alexandria database"}, "ground_state": {"method": "r²SCAN", "program": "dft", "energy_above_hull_meV_per_atom": 27, "magnetic_order": "none"}, "notes_on_the_results": {"notes": ["The remaining notes are on the crystal's structure and ground state.", "The crystal lies 27 meV per atom above another structure of this formula, one from OQMD in space group P2_1/c."]}, "run_times": {"this_property": ["HSE06 single point (10 atoms, 16 k-points): 12 s on 16 vCPUs (Intel Xeon).", "HSE06 DFPT permittivity and Born charges with their ground state (10 atoms, 16 k-points, further k-points of its own for the field's response): 39 s on 16 vCPUs (Intel Xeon).", "Together these used 14 vCPU-minutes."]}}